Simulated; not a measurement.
{"formula": "Co3TeO6", "space_group": "C2/c", "property": "a calculation that gave no result", "of": {"calculation": "magnetocrystalline anisotropy", "settings": {"functional": "r2SCAN", "self-consistent": false}}, "method": {"name": "magnetocrystalline anisotropy, for the crystal as relaxed in r²SCAN+U (U = 2.3 eV on Co)", "program": "dft"}, "notes": ["The remaining notes are on the crystal's structure and ground state.", "In our tests on oxides, the gap in r²SCAN with a U missed measured ones by 0.5 eV on average, and was about as often too wide as too narrow.", "r²SCAN+U can choose the wrong magnetic order, or give one to a crystal that really has none."], "structure": {"cell": {"a": 14.821, "b": 8.857, "c": 10.382, "beta": 95.03}, "sites": [["Co", "4e", 0, 0.1893, 0.25], ["Co", "8f", 0.0247, 0.3456, 0.5379], ["Co", "8f", 0.1398, 0.1446, 0.7687], ["Co", "8f", 0.1637, 0.2929, 0.0544], ["Co", "8f", 0.2038, 0.1381, 0.4261], ["Te", "4a", 0, 0, 0], ["Te", "8f", 0.1617, 0.4996, 0.3006], ["O", "8f", 0.0705, 0.015, 0.1627], ["O", "8f", 0.0728, 0.1602, 0.9336], ["O", "8f", 0.0728, 0.1646, 0.4386], ["O", "8f", 0.0808, 0.486, 0.9377], ["O", "8f", 0.0936, 0.346, 0.2027], ["O", "8f", 0.1038, 0.3422, 0.6968], ["O", "8f", 0.2271, 0.338, 0.8901], ["O", "8f", 0.2372, 0.3506, 0.3955], ["O", "8f", 0.2493, 0.4733, 0.1698]], "relaxed_in": "r²SCAN+U (U = 2.3 eV on Co)", "starting_structure": "a measured one from the Crystallography Open Database"}, "ground_state": {"method": "r²SCAN+U", "program": "dft", "energy_above_hull_meV_per_atom": 0, "magnetic_order": "antiferromagnetic"}, "notes_on_the_results": {"notes": ["The anisotropy is not settled, since the spins' response to spin–orbit coupling comes out unstable. An unstable response may be the method's fault, or the calculated collinear order may be no minimum."]}, "run_times": {"this_calculation": ["r²SCAN single point with force-theorem magnetic anisotropy, stopped by an error, 3 runs (60 atoms, 18 k-points, spin-polarised): 11 to 16 min each on 16 vCPUs, summing to 39 min."]}}